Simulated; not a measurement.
{"formula": "Li3NbO4", "space_group": "Pmn2_1", "property": "Seebeck coefficient against doping and temperature", "of": {"carriers": "holes"}, "method": {"name": "Boltzmann equation at a constant relaxation time, on HSE06's bands with spin–orbit coupling, as our own script fitted them to its levels and r²SCAN's", "program": "The DFT code and BoltzTraP2 26.3.1", "known_error": "In our only tests with gaps over 1 eV in r²SCAN, on three oxides and TiCoSb, whose gaps reach 2.2 eV, it fell short of all 14 measured coefficients, typically by a third."}, "notes": ["BoltzTraP2 interpolated the bands from 92 k-points that symmetry leaves distinct, and misses further points near the edges by about 2 meV.", "Each mass is that of one parabolic band with as many holes and the same conductivity or Seebeck coefficient.", "The values without an axis are for grains of all orientations side by side.", "While one sign of carrier conducts, the coefficient depends on how the relaxation time changes with energy, and not on its length. The second set of values has scattering in proportion to the density of states, which in doped crystals missed measurements by more, nearly always falling short, and sometimes had the wrong sign.", "Doping only moves the Fermi level in the static crystal's bands, which is crude at 10²¹ per cm³. Phonon drag and polarons are left out, and whether the crystal can be so doped or so heated isn't calculated.", "The remaining notes are on the crystal's structure and ground state.", "In a wide-gap oxide of Ti, V, Nb, Ta, Mo or W, the gap in r²SCAN is typically 0 to 15% below the measured edge of absorption, by our tests."], "caution": "Some of these results are doubtful; see the notes after them.", "values": {"net_doping_per_cm3": [1e+18, 1e+19, 1e+20, 1e+21], "seebeck_coefficient_microvolt_per_K": {"300 K": [798, 600, 403, 215], "600 K": [889, 691, 493, 297], "900 K": [931, 733, 535, 337]}, "seebeck_coefficient_with_scattering_by_density_of_states_microvolt_per_K": {"300 K": [706, 508, 312, 138], "600 K": [832, 634, 436, 246], "900 K": [899, 701, 503, 308]}, "seebeck_coefficient_by_axis_microvolt_per_K": {"a": {"300 K": [780, 582, 384, 192], "600 K": [852, 654, 456, 258], "900 K": [890, 692, 494, 296]}, "b": {"300 K": [794, 596, 401, 227], "600 K": [897, 699, 501, 305], "900 K": [927, 729, 531, 332]}, "c": {"300 K": [819, 621, 424, 234], "600 K": [913, 714, 516, 320], "900 K": [953, 755, 557, 359]}}, "conductivity_over_relaxation_time_1e18_per_ohm_m_s": {"300 K": [0.0043, 0.043, 0.43, 3.9], "600 K": [0.003, 0.03, 0.3, 2.9], "900 K": [0.0024, 0.024, 0.24, 2.4]}, "conductivity_over_relaxation_time_by_axis_1e18_per_ohm_m_s": {"a": {"300 K": [0.0058, 0.057, 0.57, 5.1], "600 K": [0.0031, 0.031, 0.31, 2.9], "900 K": [0.0021, 0.021, 0.21, 2.0]}, "b": {"300 K": [0.0017, 0.017, 0.17, 1.5], "600 K": [0.0013, 0.013, 0.13, 1.2], "900 K": [0.001, 0.01, 0.1, 1.0]}, "c": {"300 K": [0.0055, 0.055, 0.55, 5.3], "600 K": [0.0045, 0.045, 0.45, 4.4], "900 K": [0.0041, 0.041, 0.41, 4.1]}}, "fermi_level_below_the_valence_band_top_eV": {"300 K": [-0.17, -0.11, -0.05, 0.01], "600 K": [-0.42, -0.3, -0.18, -0.06], "900 K": [-0.68, -0.5, -0.32, -0.14]}, "conductivity_mass_in_electron_masses": {"300 K": [6.5, 6.5, 6.6, 7.1], "600 K": [9.5, 9.5, 9.5, 9.8], "900 K": [12, 12, 12, 12]}, "seebeck_mass_in_electron_masses": {"300 K": [11, 11, 11, 11], "600 K": [11, 11, 11, 11], "900 K": [9.9, 9.9, 9.9, 9.8]}, "highest_power_factor_over_relaxation_time_1e10_W_per_m_K2_s": {"300 K": 18, "600 K": 25, "900 K": 27}, "doping_at_that_power_factor_per_cm3": {"300 K": 1e+21, "600 K": 1e+21, "900 K": 1e+21}, "seebeck_coefficient_at_that_power_factor_microvolt_per_K": {"300 K": 215, "600 K": 297, "900 K": 337}, "gap_of_these_bands_eV": 6.93}, "structure": {"cell": {"a": 6.506, "b": 5.604, "c": 4.895}, "sites": [["Li", "2a", 0, 0.1857, 0], ["Li", "4b", 0.2459, 0.3394, 0.4987], ["Nb", "2a", 0, 0.8365, 0.5058], ["O", "2a", 0, 0.1538, 0.3986], ["O", "2a", 0, 0.8344, 0.8854], ["O", "4b", 0.2355, 0.6757, 0.3977]], "relaxed_in": "r²SCAN", "starting_structure": "a calculated one from the Open Quantum Materials Database"}, "ground_state": {"method": "r²SCAN", "program": "dft", "energy_above_hull_meV_per_atom": 21, "magnetic_order": "none"}, "notes_on_the_results": {"notes": ["The holes are so heavy that they may hop rather than move in bands, which the calculation assumes.", "The bands are r²SCAN's, corrected by a fit to HSE06's own levels at 48 k-points. Near the edges the fit misses a point that is left out of it by about 1 meV, on average.", "The bands have a gap of 6.93 eV, against a gap of 5.78 eV in r²SCAN with spin–orbit coupling.", "Within 0.3 eV of their top, the valence bands have maxima at a point near k = (0.5, 0.33, 0.5) (2 valleys), at the zone-boundary point k = (0.5, 0.5, 0.5) (one valley, 0.02 eV lower), at the zone-boundary point k = (0, 0, 0.5) (one valley, shared by 2 bands, 0.04 eV lower), at a point near k = (0, 0.35, 0) (2 valleys, 0.07 eV lower) and further off at other points. Here k is in the reciprocal axes of the conventional cell. Valleys with a barrier of under 15 meV between them count as one.", "The highest power factor is sought among the dopings of 10¹⁷ to 10²¹ per cm³ that give the coefficient the carriers' own sign, and leave the Fermi level within 0.5 eV of the gap. At 300, 600 and 900 K it is still rising at one of those limits.", "The remaining notes are on the crystal's structure and ground state.", "The crystal lies 21 meV per atom above another structure of this formula, a measured one (COD 2009724) in space group I-43m."]}, "run_times": {"this_property": ["r²SCAN+SOC single point with band energies, 4 runs (16 atoms, 48 k-points): from 8 s (bands at 10 k-points) to 19 s (bands at 66 k-points) on 16 vCPUs (AMD EPYC), summing to 54 s.", "Gaussian-process model of a hybrid's correction to the bands, 3 runs: 1 to 3 s each on 4 vCPUs (Intel Xeon), summing to 6 s.", "HSE06+SOC single point with band energies, 2 runs (16 atoms, 24 k-points, light settings): 93 s (bands at 17 k-points) and 97 s (bands at 21 k-points) on 16 vCPUs (AMD EPYC).", "BoltzTraP2, band interpolation and Boltzmann transport (16 atoms, 40 bands, 92 irreducible k-points): 12 s on 4 vCPUs (Intel Xeon).", "BoltzTraP2, band interpolation and search for valleys (16 atoms, 40 bands, 92 irreducible k-points): 3 s on 4 vCPUs (Intel Xeon).", "Together these used 66 vCPU-minutes."]}}